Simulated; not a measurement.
{"formula": "La6Ru2N", "space_group": "P2_1/c", "property": "plasma frequency and Fermi velocity", "method": {"name": "r²SCAN", "program": "The DFT code and BoltzTraP2 26.3.1", "known_error": "In our tests on 28 metals, its plasma frequencies missed the measured ones by 13% in the median and were mostly too high, most of all in the magnets Fe and FeSn, at 1.7 and 2.6 times the measured."}, "notes": ["BoltzTraP2 interpolated the bands from 2356 irreducible k-points. The sums over the Fermi surface are at 300 K, without spin–orbit coupling. The plasma frequency is Drude's, unscreened. All electrons are taken to have one mean free path λ, which isn't calculated. Correlations that make electrons heavier are left out."], "structure": {"cell": {"a": 6.841, "b": 7.256, "c": 12.008, "beta": 124.03}, "sites": [["La", "4e", 0.0992, 0.1893, 0.4335], ["La", "4e", 0.2551, 0.6644, 0.4402], ["La", "4e", 0.3595, 0.0717, 0.2433], ["Ru", "4e", 0.2294, 0.1039, 0.7578], ["N", "2a", 0, 0, 0]], "relaxed_in": "r²SCAN", "starting_structure": "a calculated one from the Alexandria database"}, "values": {"plasma_frequency_eV": 1.83, "rms_fermi_velocity_1e5_m_per_s": 2.17, "resistivity_times_mean_free_path_1e-16_ohm_m2": 34.6, "lowest_plasma_frequency_eV": 1.53, "highest_plasma_frequency_eV": 2.27, "resistivity_times_mean_free_path_along_best_axis_1e-16_ohm_m2": 24.4, "resistivity_times_mean_free_path_along_worst_axis_1e-16_ohm_m2": 45.3}, "ground_state": {"method": "r²SCAN", "program": "dft", "energy_above_hull_meV_per_atom": 25, "magnetic_order": "none"}, "notes_on_the_results": {"notes": ["The plasma frequency is 2.27 eV at 6° from a, 1.60 along b and 1.53 at 6° from the normal to the ab plane, with a root mean square of 1.83. On their own k-mesh, these sums have 0.74 states per eV and atom at the Fermi level.", "The resistivity times λ is 24.4 × 10⁻¹⁶ Ω m² at 6° from a, 42.3 along b and 45.3 at 6° from the normal to the ab plane, with a harmonic mean of 34.6."]}, "run_times": {"this_property": ["r²SCAN single point with band energies, 11 runs (18 atoms, 96 k-points): from 30 s (bands at 48 k-points) to 2.0 min (bands at 888 k-points) on 16 vCPUs (AMD EPYC), summing to 14 min.", "BoltzTraP2, band interpolation and Boltzmann transport, 5 runs (18 atoms, 10 bands): from 3 s (48 irreducible k-points) to 23 s (2,356 irreducible k-points) on 4 vCPUs (AMD EPYC), summing to 39 s.", "Together these used 3.6 vCPU-hours."]}}